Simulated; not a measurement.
{"formula": "Sc3Ir2Zn3", "space_group": "P-62m", "property": "Bader charges", "method": {"name": "r²SCAN, with Bader's analysis of the density", "program": "our DFT code", "known_error": "In our tests on over 100 crystals, our DFT code's and VASP's mean charges of an element differed by 0.01 e in the median, and by about 0.3 e at most, in perchlorates, where our DFT code's match a calculation with all the electrons."}, "notes": ["A Bader charge is not an oxidation state: in a salt it's usually smaller, and in an alloy it also counts how the atoms share the space.", "Our own script averages the atoms' charges, and gives any maximum of the density on a bond between two like atoms of a non-metal or metalloid to those atoms.", "Electrons between the atoms, as in an electride, count as an atom's unless the density has a maximum there.", "The values leave out spin–orbit coupling."], "structure": {"cell": {"a": 6.836, "c": 3.508}, "sites": [["Sc", "3f", 0.4145, 0, 0], ["Ir", "2d", "1/3", "2/3", 0.5], ["Zn", "3g", 0.7722, 0, 0.5]], "relaxed_in": "r²SCAN", "starting_structure": "a calculated one from the Alexandria database"}, "values": {"mean_charges_e": {"Sc": 1.58, "Ir": -1.92, "Zn": -0.3}, "mean_basin_volumes_Å3": {"Sc": 10.8, "Ir": 25.8, "Zn": 19.3}}, "ground_state": {"method": "r²SCAN", "program": "our DFT code", "energy_above_hull_meV_per_atom": 121, "magnetic_order": "none"}, "run_times": {"this_property": ["Our DFT code, r²SCAN single point with Bader charges (8 atoms, 896 k-points): 33 s on 4 vCPUs (AMD EPYC)."]}}